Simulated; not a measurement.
{"formula": "Sc3OsZn2", "space_group": "Cmmm", "property": "Mössbauer parameters", "of": {"nucleus": "189Os"}, "method": {"name": "r²SCAN", "program": "dft", "known_error": "These runs use's own PAW data, which differ from the ground state's."}, "notes": ["The parameters are for atoms at rest. Velocities are for the γ ray of 36.2 keV. The coupling is eQVzz, for the ground level's tabulated quadrupole moment Q of +860 mb (Stone, IAEA, INDC(NDS)-0833, 2021).", "The isomer shift is against a source of ¹⁸⁹Ir, from the density at the nucleus by a straight line that is fitted to the measured shifts of 5 sites. So few sites, none of them in an alloy, make the known error itself unsure, and three of them are complex ions, which we calculated in salts of our own choice. We haven't compared this nucleus's calculated couplings with measured ones.", "Spin–orbit coupling is left out, which can move the gradients at and beside Os. In our tests it moved some heavy elements' by next to nothing, and Bi's in Bi₂Se₃ by over half.", "Where the asymmetry is near 1, the signs and Vzz's axis say little."], "structure": {"cell": {"a": 4.657, "b": 13.902, "c": 3.292}, "sites": [["Sc", "2a", 0, 0, 0], ["Sc", "4i", 0, 0.3428, 0], ["Os", "2c", 0.5, 0, 0.5], ["Zn", "4j", 0, 0.1668, 0.5]], "relaxed_in": "r²SCAN", "starting_structure": "a calculated one from the Alexandria database"}, "values": {"sites": {"Os": {"isomer_shift_mm_per_s": -1.41, "quadrupole_coupling_mm_per_s": -9.58, "Vzz_1e21_V_per_m2": -13.4, "asymmetry": 0.87, "Vzz_axis": "along c"}}}, "ground_state": {"method": "r²SCAN", "program": "dft", "energy_above_hull_meV_per_atom": 0, "magnetic_order": "none"}, "notes_on_the_results": {"notes": ["By Löwdin's projections in the DFT code, Os's d orbitals hold 7.30 electrons, and dxy + dx²−y² − (dxz + dyz)/2 − dz² is +0.04, with z along the axis of Vzz. These counts move charge from anions to cations, so they compare only between sites with like neighbours, and to about 0.03 electron. A positive imbalance makes Vzz more positive, but uneven p orbitals, which aren't counted, often outweigh it."]}, "run_times": {"this_property": ["r²SCAN single point with electric field gradients (6 atoms, 3,900 k-points): 58 s on 4 vCPUs (Intel Xeon).", "r²SCAN single point with electric field gradients on a coarser k-mesh as a check (6 atoms, 1,800 k-points): 35 s on 4 vCPUs (Intel Xeon).", "r²SCAN single point (6 atoms, 864 k-points): 28 s on 4 vCPUs (Intel Xeon).", "Together these used 8.1 vCPU-minutes."]}}